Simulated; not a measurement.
{"formula": "Ba2Al2O5", "space_group": "Imma", "property": "point defect", "of": {"defect": "O vacancy", "site": ["O", "4c", 0.25, 0.25, 0.25]}, "method": {"name": "r²SCAN supercell at one k-point, searched from several starting structures in PBEsol, corrected for its size, and set against HSE06's band edges", "program": "VASP 6.6.1, with our DFT code for the band edges and the permittivity, and pydefect 0.10.1 for the correction", "known_error": "Seven anion vacancies' levels were 0.6 eV from measured ones on average; formation energies were 0.5 eV off for Schottky and Frenkel pairs, nearly all in halides, and a like calculation of neutral oxygen vacancies was 0.8 eV off."}, "notes": ["Charges from +2 to 0 were calculated, in a supercell of 90 atoms whose images lie 11.7 Å apart. There, at one mean-value k-point, away from Γ, VASP relaxed nine defect structures with PBEsol, and then, with r²SCAN, the best at each charge that the defect held. A relaxation stops, often at its first step in the second functional, once it is predicted to gain under 4 meV more in the first or 8 meV in the second, and that gain is counted. One that runs out of steps may have up to 50 meV left. The size correction (after Kumagai and Oba) uses a static permittivity of 20 to 25 by axis.", "The remaining notes are on the crystal's structure and ground state.", "The gap in r²SCAN is typically 20 to 30% too narrow, by our tests."], "caution": "Some of these results are doubtful; see the notes after them.", "values": {"host_band_gap_eV": 4.16, "stable_charges": [2, 1, 0], "further_charges_may_be_stable": true, "transition_levels": [{"charges": "+2/+1", "above_valence_band_eV": 1.9, "below_conduction_band_eV": 2.27}, {"charges": "+1/0", "above_valence_band_eV": 2.39, "below_conduction_band_eV": 1.78}], "formation_energy_with_fermi_level_at_valence_band_top_eV": {"+2": -3.15, "+1": -1.25, "0": 1.14}, "formation_energy_with_fermi_level_in_mid_gap_eV": 0.83, "growth_for_these_energies": {"favours_the_defect": "most", "chemical_potentials_from_elements_at_0_K_eV": {"O": -5.54}, "in_equilibrium_with": ["the phases into which the crystal would decompose, in its place", "solid Ba₃Al₄O₉ (structure by analogy)", "solid Ba₄Al₂O₇ from the Materials Project", "solid Ba₃AlO₄ from the Materials Project"]}, "opposite_growth": {"chemical_potentials_from_elements_at_0_K_eV": {"O": -1.1}, "in_equilibrium_with": ["the phases into which the crystal would decompose, in its place", "O₂ gas at 1000 K and 1 bar"], "adds_to_formation_energy_eV": 4.44}, "unpaired_electrons": {"+2": 0, "+1": 1, "0": 0}, "capture_of_a_carrier": {"charge_before": 2, "captures": "electron", "zero_phonon_line_eV": 2.27, "relaxation_energy_eV": 1.51, "mean_phonon_energy_meV": 43, "huang_rhys_factor": 35.5, "classical_barrier_to_nonradiative_capture_eV": 0.1, "emission_peak_if_radiative_eV": 0.76, "emission_width_at_300_K_eV": 0.73}}, "structure": {"cell": {"a": 5.687, "b": 14.811, "c": 5.812}, "sites": [["Ba", "8h", 0, 0.1184, 0.5072], ["Al", "4a", 0, 0, 0], ["Al", "4e", 0, 0.25, 0.0748], ["O", "4c", 0.25, 0.25, 0.25], ["O", "8g", 0.25, 0.0063, 0.25], ["O", "8h", 0, 0.1399, 0.9576]], "relaxed_in": "r²SCAN", "starting_structure": "a guess, made by putting other elements into a known structure and scaling its cell"}, "ground_state": {"method": "r²SCAN", "program": "our DFT code", "energy_above_hull_meV_per_atom": 141, "magnetic_order": "none"}, "notes_on_the_results": {"notes": ["The perfect crystal gains by a distortion that a defect or a carrier set off in another calculation, so it is probably unstable at 0 K, and these numbers are for the undistorted form.", "From another starting structure this defect rearranged the whole cell, so a lower form exists, its energies are upper limits, and its levels may be wrong.", "Aligned by the mean electrostatic potential, HSE06's valence-band top lies 0.81 eV below r²SCAN's, and its conduction-band bottom 0.21 eV above r²SCAN's, whose gap is 3.14 eV with the supercell's settings. Unless it is said below, a deep level stays put while those edges move, so its depth changes by that edge's shift.", "At a charge of +2, its 2 nearest Al (at first 1.75 Å away) move about 0.3 Å outwards. At a charge of +1, with one unpaired electron and 66% of the atoms' spin on four O and two Al, its 2 nearest Al (at first 1.75 Å away) move by under 0.05 Å on average. At a charge of 0, its 2 nearest Al (at first 1.75 Å away) move about 0.2 Å inwards.", "These energies put the crystal 141 meV per atom above its competing phases of other formulas, so it is taken as level with them, which narrows the chemical potentials' range or fixes them.", "At a charge of +2 the defect can capture an electron from the conduction-band bottom, which frees 2.27 eV. The atoms then move, by 2.8 amu^½ Å in mass-weighted distance, and give 1.51 eV to phonons, so the emission peaks at 0.76 eV. Of that relaxation, 0.44 eV is the correction for the cell's size, mostly for the ions' polarisation beyond it. The motion and its forces are only those within the cell. By the forces that set off that motion, the phonons' mean energy is 43 meV, and so the Huang–Rhys factor is 35. That makes the band 0.60 eV wide at half its height in the cold, and 0.73 eV at 300 K. The two states' parabolas cross 0.10 eV up, which is the classical barrier to capture without light. Any error in HSE06's gap passes into these energies. Stiff modes rule the phonons' mean energy, so the Huang–Rhys factor is a lower bound. In our tests in GaN, this method's emission peaks were 0.15 to 0.9 eV too low.", "It didn't settle on every site, so a lower one may have been missed. No run was made at a negative charge, since the search stops where PBEsol shows no level of the defect's own for more electrons, so such a state isn't ruled out.", "O₂ is taken as no richer than at 1000 K and 1 bar, and all else is at 0 K. With the Fermi level less than 1.57 eV above the valence-band top its energy is below zero, so it would form until it had pushed the Fermi level back. No growth is in equilibrium with so unstable a crystal. Its own atoms' chemical potentials are on average 0.14 eV higher than those that are used, and one element's may be many times that, which would shift the formation energies, but not the levels.", "HSE06 often makes so wide a gap too narrow, by a few tenths of an eV or, in the widest, by over 2 eV, so levels may lie further from one edge or both than is given, and one just inside the true gap may be missed. The edges' error also passes into the formation energies of charged states, and of those with a shallow or localised carrier.", "The remaining notes are on the crystal's structure and ground state.", "The crystal's relaxation began in space group Ima2 with 18 atoms in the primitive cell, and ended within 0.03 Å of the higher symmetry of space group Imma."]}, "run_times": {"this_property": ["Our DFT code, r²SCAN single point (18 atoms, 36 k-points): 5 s on 4 vCPUs (AMD EPYC).", "Our DFT code, HSE06 single point with band energies (18 atoms, 32 k-points, bands at 1 k-point): 53 s on 16 vCPUs (AMD EPYC).", "Our DFT code, r²SCAN single point with band energies (18 atoms, 75 k-points, bands at 4 k-points): 8 s on 4 vCPUs (AMD EPYC).", "Our DFT code, r²SCAN DFPT Γ-point phonons, permittivity and Born charges with their ground state (18 atoms, 36 k-points, further k-points of its own for the field's response): 25 s on 16 vCPUs (AMD EPYC).", "pydefect, finite-size charge corrections, 8 runs: 2 to 4 s each on 4 vCPUs, summing to 24 s.", "Its runs, timed or not, include those on the perfect crystal, and any on an element, but not those behind its hull of competing phases."]}}